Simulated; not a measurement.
{"property": "core-level binding energies and their shifts (XPS)", "surface": "bare Ir(111)", "species": "AsH3 (arsine), adsorbed whole. Its As is bonded to 1 Ir of the surface.", "structure_from": "r²SCAN+rVV10 in our DFT code relaxed it, after a search with a learned potential. It's the lowest structure found in which the adsorbate stays whole, but the search also met a lower product of a reaction. In that functional it lies at -1.60 eV from the clean slab and the free adsorbate.", "series": ["Core levels after adsorption of the hydrides of Ge, As, Se and Br on bare Ir(111), changing the element", "Core levels after adsorption of the hydrides of group 15 on bare Ir(111), changing the element", "Core levels after adsorption of the compounds MH3 on bare Ir(111), changing the central atom M", "Core levels after adsorption of AsH3 on the close-packed faces of bare metals, changing the metal"], "slab": "The slab was cut from the bulk crystal, with 4 atomic layers. The lowest 2 are held at the bulk's places. Here its cell has 64 Ir, As and 3 H in all, on 1.02 nm², which makes 0.98 of the added species per nm².", "definition": "A binding energy is the energy that takes one electron out of that atom's core shell, with the other electrons relaxed and the nuclei held, as in the main line of an X-ray photoelectron spectrum (XPS). It counts from the Fermi level. For a shift from a gas, the clean face's work function is added. A shift is this line less the other, so that a positive one is a higher binding energy. Its initial-state part is the change in the depth of the shell's Kohn–Sham level without a hole, and its final-state part is the rest, which is negative where the hole is better screened. Satellites, multiplets and vibrations are left out.", "method": "Plane-wave PAW DFT in VASP 6.6.1, in r²SCAN, RPBE and PBEsol, all on that one structure, with a cutoff of 450 eV, real-space projectors, Gaussian smearing of 0.15 eV, a shifted 3×3 mesh, and the Coulomb kernel cut off across the vacuum. The PAW files are Ir, As_GW and H. Each energy is the difference of two self-consistent total energies, with and without the hole (ΔSCF). The hole is spherical and has no spin, and the rest of the core is frozen. The runs have no spin. The electron goes to the Fermi level. Our own classical correction, for a charge and its mirror image with the calculated dipole, takes out the repulsion of the hole's periodic images. Charges are Bader's, from critic2, and count the hole's own. They're only a rough guide to a shift, since a hole makes its atom's basin swell, and the border between two atoms of one element moves easily. So a species' gain of Bader electrons overstates what the hole draws from the slab, most of all where its atom is bonded to the surface. A bond here is a distance within about 0.4 Å of the sum of two covalent radii.", "scale": "The calculation gives only differences, so each functional is made to match one measured line of each element, which no shift depends on: As 3d5/2 at 41.7 eV from the Fermi level in arsenic (as given by the X-Ray Data Booklet); Ir 4f7/2 at 60.8 eV from the Fermi level in iridium (as given by the X-Ray Data Booklet).", "known_errors": "Our lab check was on faces of metals, clean and with atoms or small molecules. r²SCAN missed 19 measured shifts of the substrate's own top atoms by 0.07 eV on average, or 20% of their mean size (RPBE by 0.06 eV and PBEsol by 0.06 eV), and by 0.1 at most, and had the right sign in 15 of the 15 of 0.2 eV or more. It missed 34 binding energies by 0.20 eV on average, or 0.05% (RPBE by 0.26 eV and PBEsol by 0.27 eV), and by 0.7 at most. In a change of those from one species or surface to another it missed by 0.29 eV, or 23% of the changes' mean size. That met our own marks. It had no case like this one, with such a species on this sort of substrate, so these values' errors may be larger. The scale of As is set in a metallic crystal, and carries over to other materials less well. On such scales r²SCAN's binding energies of gases were off from measurements by -0.1 to +0.1 eV for Sn, -1.2 to -0.3 eV for Ti, -1.1 to -0.3 eV for Cr, +0.3 to +0.4 eV for Fe and +0.2 to +0.9 eV for Co (at most 0.3%), and no other element was tested. A distance between such a line and another element's has that error too, and shifts between like compounds should be surer. On the molecules by which we chose the PAW files, r²SCAN's shifts differed on average from those of all-electron PySCF, whose whole core relaxes, by 0.07 eV for As (3%; 3 molecules; 0.03 eV in the final-state part alone). No all-electron calculation has tested the frozen core of Ir. In tests on Al, Cu or Ru, a line moved by 0.02 eV on average and 0.07 at most with the holes twice as far apart, at the same coverage (6 holes, in PBEsol); by 0.01 eV on average and 0.02 at most with a finer k-mesh (6 holes, in PBEsol); by 0.04 eV on average and 0.14 at most with a cutoff of 600 eV and exact projectors (6 holes, in r²SCAN). At the top of a tall species the holes' distance moved one by 0.11 eV. No thicker slab of a metal was tested. No shift of a surface species from a free molecule was checked against measurements, and such a one also has the error of the face's vacuum level. The lines are for this coverage, and include the field of the species in the other cells. In three PBEsol tests outside metals, a quarter of the coverage moved a line by 0.14 to 0.37 eV, or 14 to 27% of the species' change to the vacuum level. A line also depends on its structure: bonds 0.02 Å shorter moved one molecule's Hf 4f by 0.22 eV.", "substrate": {"about": "Its own lines are of a hole in a supercell of 64 atoms of the bulk crystal, at the slab's calculated lattice. The scales' crystals have lattices of their own, so even a pure metal's line can differ a little from the one that sets its scale.", "binding_energy_eV": {"Ir 4f7/2": {"r²SCAN": 60.81, "RPBE": 60.81, "PBEsol": 60.81}}, "clean_face's_work_function_eV": {"r²SCAN": 5.56, "RPBE": 5.35, "PBEsol": 5.64}, "work_function_with_the_species_in_r²SCAN_eV": 4.67}, "lines": [{"line": "As 3d5/2", "atom": "As1", "which_is": "As in AsH3, bonded to 3 H, and to Ir of the surface", "atoms_like_it_with_itself": 1, "bond_lengths_ang": {"H": [1.5, 1.5, 1.5], "surface Ir": [2.37]}, "height_over_the_clean_face's_outermost_heavy_atom_ang": 2.5, "binding_energy_eV": {"r²SCAN": 42.62, "RPBE": 42.6, "PBEsol": 42.5}, "shifts": [{"from": "free AsH3's As bonded to 3 H", "eV": {"r²SCAN": -0.76, "RPBE": -0.97, "PBEsol": -0.76}, "initial-state_part_in_r²SCAN_eV": 2.46, "final-state_part_in_r²SCAN_eV": -3.22}], "in_r²SCAN": {"bader_charge_without_and_with_the_hole_e": [0.94, 0.54], "species'_gain_of_bader_electrons_with_the_hole": 0.76, "correction_for_the_hole's_images_already_included_eV": -0.02}}, {"line": "Ir 4f7/2", "atom": "Ir2", "which_is": "surface Ir bonded to 9 Ir, and to As of the species", "atoms_like_it_with_itself": 1, "bond_lengths_ang": {"Ir": "2.74 to 2.75", "species As": [2.37]}, "height_over_the_clean_face's_outermost_heavy_atom_ang": 0.1, "binding_energy_eV": {"r²SCAN": 60.69, "RPBE": 60.67, "PBEsol": 60.66}, "shifts": [{"from": "the substrate's own line", "eV": {"r²SCAN": -0.12, "RPBE": -0.13, "PBEsol": -0.15}, "initial-state_part_in_r²SCAN_eV": -0.3, "final-state_part_in_r²SCAN_eV": 0.18}], "in_r²SCAN": {"bader_charge_without_and_with_the_hole_e": [-0.15, -0.29], "correction_for_the_hole's_images_already_included_eV": 0.0}}], "agreement_of_the_functionals": {"shifts_whose_sign_they_agree_on": 2, "shifts_whose_sign_they_disagree_on": 0, "their_mean_span": "0.12 eV, or 27% of the shifts' mean size"}, "clean_face's_top_atoms'_binding_energies_in_r²SCAN_eV": ["Ir bonded to 9 Ir, 0.0 Å deep: 60.34", "Ir bonded to 12 Ir, 2.2 Å deep: 60.96"], "structure": {"about": "In Å, with z along the outward normal. The atoms with lines are numbered, and the rest of the species and the slab's nearest atoms follow.", "cell_ang": [[10.844, 0.0, 0.0], [-5.422, 9.391, 0.0], [0.0, 0.0, 20.0]], "atoms": ["As1 0.00 0.00 0.00", "Ir2 0.01 0.00 -2.37", "H -0.03 -1.33 0.70", "H 1.16 0.64 0.71", "H -1.14 0.69 0.70", "Ir -1.36 2.38 -2.48", "Ir 1.38 -2.36 -2.48", "Ir 2.74 0.00 -2.48", "Ir 1.37 2.37 -2.48", "Ir -2.73 0.00 -2.48", "Ir -1.36 -2.36 -2.48", "Ir -1.34 0.78 -4.63", "Ir 0.01 -1.55 -4.63", "Ir 1.35 0.78 -4.63"]}, "run_times": ["the ground state of a slab in VASP, in PBEsol and then RPBE and then r²SCAN (68 atoms): 1,714 s on 16 vCPUs (AMD EPYC).", "a core hole of a slab in VASP, in PBEsol and then RPBE and then r²SCAN, 2 runs (68 atoms): 1,451 to 2,170 s each on 16 vCPUs (AMD EPYC, Intel Xeon)."]}